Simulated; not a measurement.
{"formula": "Sr3Ti2O7", "space_group": "I4/mmm", "property": "relaxed structure and ground state", "method": {"name": "vdW-DF2", "program": "VASP 6.6.1", "in_general": "The crystal is relaxed with density functional theory in VASP, a plane-wave PAW code, using vdW-DF2, a nonlocal van der Waals functional, with spin. DFT starts from a learned potential's guess (PET-MAD or PET-OMat) where that lies near the starting structure, and from the starting structure too where the guess goes far. A few collinear magnetic orders are tried wherever a moment survives, and the relaxation keeps the starting symmetry unless such an order lowers it. All this is at 0 K, for perfectly ordered crystals, without zero-point energy, spin–orbit coupling or a Hubbard U. VASP gives the energies, forces and stresses, and our own optimiser moves the atoms and the cell, with the stress corrected for the finite cutoff."}, "values": {"volume_Å3_per_atom": 13.75, "density_g_per_cm3": 4.74, "formation_energy_eV_per_atom": -3.448, "band_gap_eV": 1.86, "least_direct_gap_eV": 2.16, "magnetic_order": "none"}, "structure": {"cell": {"a": 3.982, "c": 20.807}, "sites": [["Sr", "2a", 0, 0, 0], ["Sr", "4e", 0, 0, 0.1848], ["Ti", "4e", 0, 0, 0.4025], ["O", "2b", 0, 0, 0.5], ["O", "4e", 0, 0, 0.3063], ["O", "8g", 0, 0.5, 0.0962]], "relaxed_in": "vdW-DF2", "starting_structure": "a measured one from the Crystallography Open Database", "before_relaxation": {"space_group": "I4/mmm", "cell": {"a": 3.899, "c": 20.4}, "sites": [["Sr", "2a", 0, 0, 0], ["Sr", "4e", 0, 0, 0.185], ["Ti", "4e", 0, 0, 0.405], ["O", "2b", 0, 0, 0.5], ["O", "4e", 0, 0, 0.31], ["O", "8g", 0, 0.5, 0.095]]}}, "measured": ["Measured at an unlisted temperature: a = 3.899 Å and c = 20.400 Å (Roczniki Chemii 33, 239, 1959; COD 1530317). The relaxed volume is 6.4% larger. In the measured cell, the relaxed fractional coordinates put every atom within 0.08 Å of its measured place."], "notes_on_the_results": {"notes": ["Relaxed Sr₃Ti₂O₇: space group I4/mmm, 12 atoms in the primitive cell, 13.75 Å³ per atom, 4.74 g/cm³", "Neighbours: Sr1 has 12 O at 2.82 Å [SrO₁₂ cuboctahedron]. Sr2 has 9 O (1 at 2.53, 4 at 2.71 and 4 at 2.82 Å). Ti has 6 O (4 at 1.99, 1 at 2.00 and 1 at 2.03 Å) [TiO₆ octahedron]. O1 has 2 Ti at 2.03 Å (180° apart) and 4 Sr at 2.82 Å. O2 has 1 Ti at 2.00 Å and 5 Sr (1 at 2.53 and 4 at 2.82 Å). O3 has 2 Ti at 1.99 Å (178° apart) and 4 Sr (2 at 2.71 and 2 at 2.82 Å). The shortest Sr–Ti distance is 3.35 Å, Sr–Sr 3.84 Å and Ti–Ti 3.98 Å.", "Formation energy: −3.448 eV per atom, from fcc Sr (space group Fm-3m), hcp Ti (space group P6_3/mmc) and O₂ molecules.", "Magnetism: no moments survive from a start with parallel spins.", "Band gap (vdW-DF2): 1.86 eV, indirect, from the zone-boundary point k = (0.5, 0.5, 0) to Γ. The least direct gap is 2.16 eV, at Γ. Here k is in the reciprocal axes of the conventional cell."]}, "run_times": {"this_calculation": ["VASP, vdW-DF2 single point, 2 runs (12 atoms): 50 s (25 k-points, spin-polarised, light settings) and 64 s (128 k-points) on 16 vCPUs.", "The learned potential PET-OMat, finite-difference Hessian to precondition DFT's relaxation (12 atoms): 10 s on 4 vCPUs (AMD EPYC).", "VASP, vdW-DF2 relaxation (12 atoms, 25 k-points, 3 steps): 2.1 min on 16 vCPUs (AMD EPYC).", "VASP, vdW-DF2 single point with band energies (12 atoms, 64 k-points, bands at 76 k-points): 5.1 min on 16 vCPUs (Intel Xeon).", "Together these used 2.5 vCPU-hours."]}}